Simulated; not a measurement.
{"formula": "Ba4YMo3O12", "space_group": "Immm", "property": "band gap and magnetic moments under pressure", "method": {"name": "r²SCAN+U (U = 2.7 eV on Mo), from cells of slightly less and more volume with the shape and atoms relaxed, at 0 K", "program": "dft", "known_error": "In our tests of r²SCAN on nine mostly stiff crystals without moments, the gap's dE/d ln V was on average 1.0 eV from the measured one and its dE/dP 7 meV per GPa, though a soft crystal's error per GPa can be many times that, and those tests say nothing of a magnet's slopes."}, "notes": ["The remaining notes are on the crystal's structure and ground state.", "The gap in r²SCAN+U may be too narrow, but a U on Mo or W can also open a gap in a crystal that is really a metal.", "r²SCAN+U can choose the wrong magnetic order, or give one to a crystal that really has none.", "With a U, an order of the d orbitals can distort a crystal far more than it really does."], "structure": {"cell": {"a": 8.256, "b": 8.275, "c": 8.354}, "sites": [["Ba", "8k", 0.25, 0.25, 0.25], ["Y", "2a", 0, 0, 0], ["Mo", "2b", 0, 0.5, 0.5], ["Mo", "2c", 0.5, 0.5, 0], ["Mo", "2d", 0.5, 0, 0.5], ["O", "4e", 0.2639, 0, 0], ["O", "4f", 0.2376, 0.5, 0], ["O", "4g", 0, 0.2627, 0], ["O", "4h", 0, 0.2484, 0.5], ["O", "4i", 0, 0, 0.2654], ["O", "4j", 0.5, 0, 0.2561]], "relaxed_in": "r²SCAN+U (U = 2.7 eV on Mo)", "starting_structure": "a calculated one from the Alexandria database"}, "values": {"gap_slope_with_pressure_meV_per_GPa": -17.4, "gap_slope_with_log_volume_eV": 2.74, "least_direct_gap_slope_with_log_volume_eV": null, "log_moment_slope_with_log_volume": 0.43, "hydrostatic_bulk_modulus_GPa": 157}, "ground_state": {"method": "r²SCAN+U", "program": "dft", "energy_above_hull_meV_per_atom": 17, "band_gap_eV": 1.07, "magnetic_order": "antiferromagnetic"}, "notes_on_the_results": {"notes": ["With 2% less and more volume (steps of 0.02 in ln V), and the shape and atoms relaxed, in the same magnetic order, the pressure changes by +3.28 and −2.99 GPa, which is a bulk modulus of 157 GPa. Each 1% of volume changes a by 0.32%, b by 0.32% and c by 0.35%.", "The r²SCAN+U gap changes by −56 meV when squeezed and by +53 meV when stretched, so dE/d ln V is 2.74 eV and dE/dP is −17.4 meV per GPa.", "The least direct gap is given no slope, since the cell folds the bands of a smaller one.", "The integral of the spin density's size, which is 0.25 μB per atom, changes by −0.87% when squeezed and by +0.85% when stretched, so d ln m/d ln V is 0.43.", "The remaining notes are on the crystal's structure and ground state.", "The crystal's relaxation began in space group Im-3m with 20 atoms in the primitive cell, and didn't keep that symmetry."]}, "run_times": {"this_property": ["r²SCAN+U relaxation in a fixed cell, 6 runs (40 atoms, 96 k-points, spin-polarised): from 72 s (6 steps) to 2.6 min (5 steps) on 16 vCPUs, summing to 11 min.", "r²SCAN+U single point with band energies, 3 runs (40 atoms, 96 k-points, bands at 40 k-points, spin-polarised): 43 s to 1.8 min each on 16 vCPUs, summing to 3.9 min.", "Together these used 4.1 vCPU-hours."]}}